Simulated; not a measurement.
{"material": "amorphous Sn₇₈Ga₁₃Zn₉ oxide", "nominal_atomic_percent": {"Ga": 4.57, "O": 64.85, "Sn": 27.42, "Zn": 3.16}, "how_its_cells_were_made": "The learned potential PET-MAD-S 1.6 cooled 6 melts of about 98 atoms (starting temperature 3100 to 3700 K) at 68 to 82 K/ps, with its pressure corrected to DFT's, to 45% of their starting temperature, and then to 300 K in a few ps. VASP, in r²SCAN+rVV10 without spin, then relaxed each glass's atoms and volume at 0 K. Springs kept the hot anions from pairing. So fast a quench leaves more disorder than a real glass has, and the composition may really crystallise or unmix.", "cell": "Number 5 of 6. One cell's values scatter about the glass's.", "atoms_in_the_cell": {"Ga": 4, "O": 64, "Sn": 27, "Zn": 4}, "structure": {"method": "A learned potential's quench, last relaxed in r²SCAN+rVV10 by our DFT code.", "cubic_cell_side_angstrom": 10.766, "positions_angstrom": {"Ga": [[2.5, 3.37, 0.15], [0.11, 2.13, 5.08], [7.47, 9.26, 2.28], [0.95, 2.55, 8.08]], "O": [[8.28, 4.47, 1.66], [3.18, 9.75, 3.13], [0.43, 10.74, 2.02], [8.61, 4.72, 4.77], [3.13, 9.82, 7.92], [1.27, 8.28, 2.19], [2.44, 6.45, 0.76], [10.14, 5.95, 0.25], [4.72, 8.01, 1.01], [7.92, 4.9, 7.18], [10.54, 5.6, 8.1], [5.45, 9.48, 6.15], [2.41, 10.23, 0.22], [3.42, 4.71, 9.73], [6.46, 6.09, 4.1], [2.69, 3.02, 7.37], [4.73, 1.37, 7.76], [4.0, 7.09, 3.95], [4.35, 7.63, 9.18], [7.47, 0.64, 2.13], [3.13, 3.8, 1.87], [7.38, 1.27, 9.16], [6.36, 9.14, 8.43], [8.97, 7.82, 8.16], [6.11, 2.71, 0.93], [0.44, 4.38, 2.05], [2.89, 8.65, 5.72], [5.94, 9.15, 3.29], [8.57, 4.1, 9.91], [9.0, 9.67, 3.24], [9.29, 1.71, 4.23], [9.72, 1.93, 0.82], [7.41, 2.11, 6.71], [2.55, 6.76, 7.51], [1.09, 7.74, 9.56], [1.61, 6.06, 3.56], [4.31, 1.28, 2.8], [7.35, 7.35, 2.06], [0.78, 9.42, 4.62], [5.11, 10.53, 10.33], [5.5, 5.16, 1.73], [1.35, 2.04, 3.67], [1.74, 1.84, 0.93], [3.62, 3.6, 4.37], [5.85, 6.81, 6.77], [3.15, 0.57, 5.32], [8.16, 7.73, 5.17], [9.75, 10.33, 10.11], [9.98, 3.08, 7.47], [0.55, 3.93, 5.21], [7.03, 6.51, 10.15], [9.86, 6.91, 3.05], [5.72, 1.12, 5.21], [7.28, 9.53, 0.44], [0.87, 3.52, 9.9], [8.15, 10.14, 6.83], [6.31, 3.5, 4.11], [5.07, 3.9, 6.66], [1.46, 0.97, 8.98], [0.74, 1.22, 6.5], [0.24, 9.36, 7.27], [10.73, 6.88, 5.76], [6.2, 3.87, 9.17], [3.78, 2.23, 10.06]], "Sn": [[3.43, 0.34, 9.43], [8.21, 5.81, 3.13], [2.26, 7.99, 3.93], [4.38, 3.42, 8.55], [0.64, 6.45, 1.71], [1.84, 4.07, 3.52], [5.4, 7.08, 2.65], [9.92, 4.97, 6.3], [2.67, 6.53, 9.55], [4.02, 2.31, 5.85], [4.76, 10.35, 4.31], [0.54, 0.46, 10.75], [8.02, 3.12, 8.27], [10.07, 3.89, 0.47], [5.99, 8.31, 10.24], [0.47, 7.43, 7.69], [4.96, 3.27, 2.61], [6.77, 4.64, 0.22], [1.76, 10.26, 6.39], [6.46, 0.37, 7.31], [9.89, 8.34, 4.51], [6.69, 0.82, 0.25], [6.49, 5.0, 5.73], [9.45, 0.78, 2.49], [2.34, 0.72, 2.46], [4.19, 8.09, 7.18], [7.38, 8.2, 6.91]], "Zn": [[8.99, 6.4, 9.5], [9.42, 9.9, 8.35], [2.83, 8.52, 0.99], [7.46, 2.11, 4.74]]}}, "density": {"method": "The volume that VASP's r²SCAN+rVV10 gave after the learned potential's quench.", "known_error": "It was 4% from the measured density (root mean square) in 45 oxide glasses and dense films.", "g_per_cm3": 6.35}, "thermal_conductivity": {"method": "Calculated by the harmonic theory of Allen and Feldman, in r²SCAN+rVV10 without spin, by our plane-wave PAW DFT code. That relaxed the cell's atoms again at its volume, to 0.003 eV/Å, and found its force constants by perturbation theory, at 500 eV and Γ. They were interpolated to 4×4×4 wavevectors, with the long-ranged forces of the Born charges. A mode's diffusivity sums its couplings to the others by the heat flux, and we gave that sum's delta function a Gaussian's standard deviation of 1.1 meV, which is four spacings of the lower half of the modes. The modes have Bose–Einstein statistics, and the structure is frozen at every temperature. Anharmonicity, the long free paths of sound waves, any electrons' heat and a film's interfaces are left out.", "known_error": "It usually reads low, and it failed its check on films. For about 55 bulk oxide glasses at room temperature, it gave a median 0.8 of the measured value, and 0.65 to 1.1 for eight in ten. About a quarter of those were measured as diffusivities, which we multiplied by our own heat capacities. For 19 oxide and nitride films the median was 0.8 too, but that range was 0.5 to 1.6, and it predicted the changes between one laboratory's films no better than assuming none. In–Zn and In–Ga–Zn oxides read 0.45 to 0.75, and no oxide of Hf or Zr could be checked. Other temperatures are nearly unchecked, and the cold values can be much lower still, as Si₃N₄'s was at 100 K.", "at_300_k_w_per_m_k": 0.809, "along_x_y_and_z_at_300_k_w_per_m_k": [0.845, 0.789, 0.793], "by_temperature_w_per_m_k": {"100 K": 0.433, "150 K": 0.582, "200 K": 0.685, "250 K": 0.758, "300 K": 0.809, "400 K": 0.872, "500 K": 0.907, "600 K": 0.928}}, "dielectric_response": {"method": "Perturbation theory in r²SCAN+rVV10 by our DFT code, on a shifted 2×2×2 mesh, with the ions' part from the harmonic modes at Γ. One soft mode can dominate that part in a cell.", "known_error": "These weren't themselves checked against measurements. In 356 oxide cells both constants were a median 2% above those of a method in VASP, whose static constant erred by about 25% against measured oxides. That one was 1.6 to 1.8 times too high for five of nine films with much La or Zr, and only 0.4 to 0.6 of the four highest measured constants, those of Nb₂O₅, SrTa₂O₆, LaLuO₃ and a bismuth borate.", "electronic_dielectric_constant": 4.22, "static_dielectric_constant": 14.3, "mean_born_charges_e": {"Ga": 3.11, "O": -2.06, "Sn": 4.08, "Zn": 2.27}}, "run_times": ["r²SCAN+rVV10 relaxation, perturbation theory with a field and Allen–Feldman sums in our DFT code (99 atoms): 749 s on 16 vCPUs (AMD EPYC)."]}